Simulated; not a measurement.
{"film": "amorphous Y₂Si₂O₇", "guest": "Sn", "method": "Plane-wave PAW DFT in our DFT code, at Γ, in fixed periodic cells with one added atom of the guest. Many starts were proposed by a learned potential, and r²SCAN found every structure here, with a cutoff of 330 eV, coarse grids and a held total spin. Energies are single points at those structures, with a free spin and the program's search for lower electronic states, in r²SCAN, r²SCAN+rVV10 and PBEsol at 570 eV, and in HSE06 and DD-PBE0 at 510 eV. (The cutoffs are smooth, and the program's warnings quote their upper ends, 10% higher.) Another method may prefer another site, spin or path than r²SCAN's. DD-PBE0 is PBE0 with 1/ε∞ of exact exchange, here 0.32. A full shell with a wide gap was tested for a magnetic state only in r²SCAN. There is no spin–orbit coupling, and no thermal or zero-point term. A cell's highest filled and lowest empty Kohn–Sham levels are given where they lie at the guest, shifted for its images, which can put them outside the gap.", "cells": "The film is modelled by 5 periodic cells, with no surface, which were chosen from 8 for a low energy and a wide gap. They were quenched from the melt, with springs to keep hot anions from pairing: 5 by the learned potential NEP89, under 1 GPa, at a median of about 9 K/ps. The learned potential PET-MAD-S 1.6 then annealed each briefly and kept whichever of 210 or more local disturbances lowered it, and r²SCAN+rVV10 relaxed it to zero stress. This record uses 2 of them.", "check_against_measurements": "We found no measured energy of solution or charge level to check these against. Ten ions' bonds in silica, two silicate glasses and As₂Se₃ were a mean of 3.7% from those in X-ray absorption, and mostly too long, which missed our mark of 3%. The measured ions have compensating charges nearby, which these lack, and six are in a glass of another composition.", "known_errors": "Cells scatter by a median 0.14 eV, and in 10 trials another seed's first search moved the stablest energy by a mean of 0.15 eV (each about 6% of a typical one), and at worst by 0.65 eV. In cells four times as large, 9 energies at charge +1 moved by a mean of 0.02 eV (about 1%), 16 at +2 by 0.10 eV (2%), and 10 at higher charges by 0.25 eV (5%), and at worst by 0.53 eV. About a tenth of charged sites have a potential that is centred away from the guest, and can be further off. VASP's r²SCAN, at the same structures, differed from 21 energies of solution by a mean of 0.04 eV (1.5%). A search twice as hard found a site over 0.1 eV lower for 16 of 81 charges, and ended that much higher for 3. Real films have rarer and deeper sites, and other defects, than a few small cells do, and their density may differ.", "film_alone": {"atoms_in_a_cell": {"O": 70, "Si": 20, "Y": 20}, "density_g_per_cm3": 4.04, "r²SCAN_permittivity_at_Γ_as_a_median_of_three_cells": {"static": 10.99, "optical": 3.09}, "gap_at_Γ_eV": {"r²SCAN": 4.9, "r²SCAN+rVV10": 4.79, "PBEsol": 4.26, "HSE06": 6.02, "DD-PBE0": 7.46}}, "definitions": "An energy of solution is that of moving one atom from its own crystal (white (β) Sn, relaxed in each semilocal method on a dense mesh), or from the vacuum, to the lowest site found in a cell. Any electrons go to or from the middle of that method's gap. A real contact sets another Fermi level, and each eV higher adds the charge × 1 eV, so a negative energy needn't mean that the metal dissolves. A charge is the whole cell's, and needn't be the guest's oxidation state. Its images are corrected by Kumagai and Oba's scheme. Charges from 0 to +4 were tried. A learned potential relaxed over 100 starts in a cell, in its voids and its bonds, and at each charge r²SCAN relaxed the lowest few and some others. In cell 1 r²SCAN also started from low sites found there for Ir, Ag and Mo. In cell 2 r²SCAN also started from low sites found there for Ru and Ag. The guest replaces no atom, so a slow reaction with the film could end lower. A charge has values only if r²SCAN leaves no loose electron, hole or spin in the film in at least half of the cells, though the film's own bonds may take up or give a pair of electrons. A level under 0 or over the gap lies in a band. Two of the film's atoms count as bonded up to 0.33 Å over their covalent radii's sum, unless both are Si, Ge, B or P and they share two or more N, O or C neighbours. A bond is listed as broken or made only if their distance also changes by over 0.5 Å, and a metal's contacts with metals, Si or Ge aren't listed.", "stablest_charge_at_mid-gap": {"r²SCAN": "+2", "r²SCAN+rVV10": "+2", "PBEsol": "+2", "HSE06": "+2", "DD-PBE0": "+2"}, "its_mean_energy_of_solution_eV": {"from_its_crystal": {"r²SCAN": 0.06, "r²SCAN+rVV10": -0.26, "PBEsol": 0.05}, "from_the_free_atom": {"r²SCAN": -3.07, "r²SCAN+rVV10": -3.65, "PBEsol": -3.51, "HSE06": -3.21, "DD-PBE0": -3.47}}, "references'_moments_μB": {"the_free_atom": 2.0}, "mean_charge_levels_over_the_valence_edge_eV": {"r²SCAN": {"+4/+2": 1.33, "+2/+1": 3.64, "+1/0": 3.73}, "r²SCAN+rVV10": {"+4/+2": 1.32, "+2/+1": 3.61, "+1/0": 3.72}, "PBEsol": {"+4/+2": 0.98, "+2/0": 3.29}, "HSE06": {"+4/+2": 2.18, "+2/0": 4.49}, "DD-PBE0": {"+4/+2": 3.04, "+2/0": 5.32}}, "methods_agree_on": {"the_stablest_charge": true, "the_sign_from_its_crystal": false, "the_sign_from_the_free_atom": true}, "by_charge": {"0": {"mean_from_its_crystal_eV": {"r²SCAN": 2.54, "r²SCAN+rVV10": 2.28, "PBEsol": 2.37}, "mean_from_the_free_atom_eV": {"r²SCAN+rVV10": -1.1, "PBEsol": -1.19, "HSE06": -0.25, "DD-PBE0": -0.29}, "r²SCAN_lowest_sites": {"cell 1": {"from_its_crystal_eV": 2.79, "film's_bonds_changed": {"broken": {"Y–O": 2}, "made": {"Y–O": 2}}, "neighbours_Å": "O 2.22, O 2.47, O 2.54, Y 3.11", "guest's_Bader_charge_e": 0.36, "cell's_moment_μB": 0, "highest_filled_level": {"over_the_film's_valence_edge_eV": 3.31, "share_on_the_guest": 0.43}, "atoms_within_3.6_Å_of_the_guest_xyz": "O -1.94 0.94 -0.53; O 2.36 0.71 0.12; O 0.46 2.49 -0.21; Si 1.79 2.18 0.66; O 0.39 -1.33 2.64; Y -0.32 0.85 2.97; Si -2.63 1.46 0.83; O 0.43 1.05 -2.91; O -2.37 0.48 2.08; Si -0.25 -2.66 1.98; Y 2.49 -0.13 -2.28; O -1.79 -2.44 1.56; O 0.56 -3.41 0.77"}, "cell 2": {"film's_bonds_changed": {"broken": {"Y–O": 4}, "made": {"Y–O": 4}}, "neighbours_Å": "O 2.46, O 2.50", "guest's_Bader_charge_e": 0.24, "cell's_moment_μB": 0, "highest_filled_level": {"over_the_film's_valence_edge_eV": 2.13, "share_on_the_guest": 0.49}, "lowest_empty_level": {"over_the_film's_valence_edge_eV": 4.43, "share_on_the_guest": 0.43}, "atoms_within_3.6_Å_of_the_guest_xyz": "O 0.97 1.93 1.17; O 0.83 -0.25 -2.35; O -1.59 -1.20 1.91; O -1.55 1.39 1.99; Si -0.36 2.48 1.91; O 0.96 2.68 -1.68; Y -0.48 1.40 -2.99; Si 0.74 -1.79 -2.77; Y -2.74 2.00 0.08; Y 0.25 -1.98 2.78; O -0.78 -2.30 -2.61; O 0.66 0.21 3.50; O 0.17 -3.42 1.01"}}}, "+1": {"mean_from_its_crystal_eV": {"r²SCAN": 1.25, "r²SCAN+rVV10": 0.96, "PBEsol": 1.28}, "mean_from_the_free_atom_eV": {"r²SCAN": -1.88, "r²SCAN+rVV10": -2.43, "HSE06": -1.71, "DD-PBE0": -1.85}, "r²SCAN_lowest_sites": {"cell 1": {"from_its_crystal_eV": 1.23, "charge_correction_in_that_eV": 0.16, "film's_bonds_changed": {"broken": {"Y–O": 9, "Si–O": 1}, "made": {"Y–O": 6, "Si–O": 1}}, "neighbours_Å": "O 2.04, O 2.24, O 2.25, O 2.50, O 2.64", "guest's_Bader_charge_e": 1.38, "cell's_moment_μB": 1.0, "atoms_within_3.6_Å_of_the_guest_xyz": "O 1.98 0.47 -0.18; O 0.20 0.75 -2.10; O 1.14 -1.94 -0.01; O -0.41 -0.95 2.27; O 0.14 2.61 0.40; O -2.50 1.86 0.68; Si -1.42 2.89 0.06; Si 0.80 -2.90 -1.28; Y -1.22 -2.82 1.21; O 0.89 -1.95 -2.60; Y -2.26 0.51 2.46; Si -0.68 1.97 -2.70; Y 2.53 -0.31 -2.33; Y 2.30 2.66 -0.37; Y 3.21 -1.22 0.85"}, "cell 2": {"from_its_crystal_eV": 1.28, "charge_correction_in_that_eV": 0.15, "film's_bonds_changed": {"broken": {"Y–O": 19, "Si–O": 1}, "made": {"Y–O": 20, "Si–O": 2}}, "neighbours_Å": "O 2.12, O 2.23, Y 3.18", "guest's_Bader_charge_e": 0.94, "cell's_moment_μB": 1.0, "guest's_Hirshfeld_moment_μB": 0.47, "highest_filled_level": {"over_the_film's_valence_edge_eV": 2.71, "share_on_the_guest": 0.44}, "lowest_empty_level": {"over_the_film's_valence_edge_eV": 4.14, "share_on_the_guest": 0.39}}}}, "+2": {"mean_from_its_crystal_eV": {"r²SCAN": 0.06, "r²SCAN+rVV10": -0.26, "PBEsol": 0.05}, "mean_from_the_free_atom_eV": {"r²SCAN": -3.07, "r²SCAN+rVV10": -3.65, "PBEsol": -3.51, "HSE06": -3.21, "DD-PBE0": -3.47}, "r²SCAN_lowest_sites": {"cell 1": {"from_its_crystal_eV": -0.06, "charge_correction_in_that_eV": 0.52, "film's_bonds_changed": {"broken": {"Y–O": 9, "Si–O": 1}, "made": {"Y–O": 5, "Si–O": 1}}, "neighbours_Å": "O 2.04, O 2.18, O 2.36, O 2.43", "guest's_Bader_charge_e": 1.4, "cell's_moment_μB": 0, "highest_filled_level": {"over_the_film's_valence_edge_eV": 0.8, "share_on_the_guest": 0.34}}, "cell 2": {"from_its_crystal_eV": 0.18, "charge_correction_in_that_eV": 0.62, "film's_bonds_changed": {"broken": {"Y–O": 19, "Si–O": 1}, "made": {"Y–O": 19, "Si–O": 2}}, "neighbours_Å": "O 2.17, O 2.23, O 2.25, O 2.37", "guest's_Bader_charge_e": 1.46, "cell's_moment_μB": 0, "highest_filled_level": {"over_the_film's_valence_edge_eV": -0.15, "share_on_the_guest": 0.41}}}}, "+3": {"mean_from_its_crystal_eV": {"r²SCAN+rVV10": 1.27, "PBEsol": 1.68}, "mean_from_the_free_atom_eV": {"r²SCAN+rVV10": -2.12, "PBEsol": -1.89, "HSE06": -1.84, "DD-PBE0": -2.22}, "r²SCAN_lowest_sites": {"cell 1": {"from_its_crystal_eV": 0.95, "charge_correction_in_that_eV": 1.18, "film's_bonds_changed": {"broken": {"Y–O": 9, "Si–O": 1}, "made": {"Y–O": 5, "Si–O": 1}}, "neighbours_Å": "O 2.01, O 2.14, O 2.20, O 2.22, O 2.25", "guest's_Bader_charge_e": 1.9, "cell's_moment_μB": 1.0, "guest's_Hirshfeld_moment_μB": 0.4, "highest_filled_level": {"over_the_film's_valence_edge_eV": 0.92, "share_on_the_guest": 0.38}, "lowest_empty_level": {"over_the_film's_valence_edge_eV": 2.16, "share_on_the_guest": 0.38}, "atoms_within_3.6_Å_of_the_guest_xyz": "O 1.94 0.43 -0.30; O -0.44 -0.84 1.92; O -0.17 0.60 -2.10; O -0.01 2.20 0.25; O 1.12 -1.93 -0.33; Si -1.53 2.74 0.03; O -2.61 1.67 0.59; Y 2.37 -0.50 -2.37; Si 0.65 -2.99 -1.48; Y -1.38 -2.95 1.04; Si -0.97 1.88 -2.74; Y 2.24 2.60 -0.57; Y -2.45 0.48 2.46; Y 3.16 -1.32 0.76; O 2.64 0.25 2.33"}, "cell 2": {"charge_correction_in_that_eV": 1.42, "film's_bonds_changed": {"broken": {"Y–O": 19, "Si–O": 1}, "made": {"Y–O": 20, "Si–O": 2}}, "neighbours_Å": "O 2.04, O 2.10, O 2.12, O 2.16, O 2.60", "guest's_Bader_charge_e": 1.98, "cell's_moment_μB": 1.0, "guest's_Hirshfeld_moment_μB": 0.49, "highest_filled_level": {"over_the_film's_valence_edge_eV": -0.51, "share_on_the_guest": 0.42}, "lowest_empty_level": {"over_the_film's_valence_edge_eV": 0.82, "share_on_the_guest": 0.45}, "atoms_within_3.6_Å_of_the_guest_xyz": "O -1.75 -0.17 -1.05; O -0.03 -0.75 1.96; O 0.26 -1.91 -0.88; O -0.66 1.79 1.01; O -0.18 2.12 -1.50; Si -0.61 2.94 -0.15; Si -1.30 -1.72 2.36; O -2.07 -2.21 1.03; O 2.85 0.33 1.61; Si -3.27 0.11 -0.47; Y -0.51 -1.50 -3.01; Y 1.34 0.79 3.20; O -3.32 0.96 0.92; Si 0.88 -3.41 -0.57"}}}, "+4": {"mean_from_its_crystal_eV": {"r²SCAN+rVV10": 1.9, "PBEsol": 2.35}, "mean_from_the_free_atom_eV": {"r²SCAN+rVV10": -1.49, "PBEsol": -1.22, "HSE06": -1.55, "DD-PBE0": -2.09}, "r²SCAN_lowest_sites": {"cell 1": {"from_its_crystal_eV": 1.74, "charge_correction_in_that_eV": 2.16, "film's_bonds_changed": {"broken": {"Y–O": 10, "Si–O": 1}, "made": {"Y–O": 5, "Si–O": 1}}, "neighbours_Å": "O 1.95, O 1.97, O 2.05, O 2.08, O 2.12", "guest's_Bader_charge_e": 2.5, "cell's_moment_μB": 0, "lowest_empty_level": {"over_the_film's_valence_edge_eV": 2.62, "share_on_the_guest": 0.31}, "atoms_within_3.6_Å_of_the_guest_xyz": "O 1.87 0.35 -0.45; O -0.74 -0.79 1.64; O -0.63 0.43 -1.90; O -0.16 2.07 0.22; O 0.76 -1.97 -0.25; Si -1.71 2.62 0.05; O -2.75 1.49 0.52; O 2.40 0.17 2.22; Si 0.46 -3.03 -1.47; Y 2.13 2.57 -0.65; Si -1.24 1.77 -2.66; Y 3.02 -1.47 0.75; Y 2.37 -0.61 -2.47; O 0.61 -2.12 -2.80"}, "cell 2": {"charge_correction_in_that_eV": 2.32, "film's_bonds_changed": {"broken": {"Y–O": 20, "Si–O": 2}, "made": {"Y–O": 18, "Si–O": 2}}, "neighbours_Å": "O 2.00, O 2.07, O 2.08, O 2.09, O 2.09, O 2.61", "guest's_Bader_charge_e": 2.57, "cell's_moment_μB": 0, "lowest_empty_level": {"over_the_film's_valence_edge_eV": 2.22, "share_on_the_guest": 0.32}, "atoms_within_3.6_Å_of_the_guest_xyz": "O -1.06 1.59 -0.59; O 0.60 -0.26 1.96; O 2.00 -0.32 -0.46; O -0.49 -0.72 -1.90; O -1.33 -1.54 0.51; O 1.43 2.04 -0.79; O -1.37 1.72 2.07; Si 2.57 0.98 -1.27; O 1.60 -2.46 1.02; Si 1.38 -1.67 2.44; Si -2.96 -1.37 0.33; Y -2.34 0.71 -2.26; O -3.36 0.11 -0.16; Si -0.04 -2.04 -2.79; Y 0.52 1.71 3.08; Y -0.09 -3.56 0.11"}}}}, "doubts": ["Some of these results are doubtful; see the notes after them."], "notes_on_the_results": {"doubts": ["At charge 0 in cell 2, a site that was lower only by the film's own settling was passed over.", "At charge +1 in cell 1, in r²SCAN, r²SCAN+rVV10, PBEsol, HSE06 and DD-PBE0, an electron lies in the film, away from the guest.", "At charge +1 in cell 2, the film ends 0.54 eV lower in r²SCAN once the guest is taken out again, and that gain isn't counted.", "At charge +2 in cell 2, the film ends 0.54 eV lower in r²SCAN once the guest is taken out again, and that gain isn't counted.", "At charge +3 in cell 2, the film ends 0.54 eV lower in r²SCAN once the guest is taken out again, and that gain isn't counted.", "At charge +4 in cell 2, the film ends 0.08 eV lower in r²SCAN once the guest is taken out again, and that gain isn't counted."]}, "run_times": ["the guest's starting places, by geometry alone, 2 runs: 9 to 11 s each on 4 vCPUs (AMD EPYC 9755).", "relaxations with a learned potential, and not DFT, 20 runs (111 atoms): 4 to 34 s each on one shared H100.", "relaxations at each charge, in r²SCAN at the searches' cutoff, in our DFT code, 2 runs (111 atoms): 145 to 169 s each on one H100.", "relaxations at each charge, in r²SCAN at the searches' cutoff, in our DFT code, 11 runs (111 atoms): 113 to 1,220 s each on 4 vCPUs (AMD EPYC 9755).", "relaxations of the film with the guest taken out, in r²SCAN at the searches' cutoff, in our DFT code, 9 runs (110 atoms): 159 to 685 s each on 4 vCPUs (AMD EPYC 9755).", "single points in r²SCAN, with the search for lower states, in our DFT code, 9 runs (110 atoms): 84 to 485 s each on 8 vCPUs (AMD EPYC 9755).", "single points in r²SCAN, then r²SCAN+rVV10, then PBEsol, with the search for lower states, in our DFT code, 12 runs (110 to 111 atoms): 135 to 792 s each on 8 vCPUs (AMD EPYC 9755, Intel Xeon).", "single points in HSE06, then DD-PBE0, with the search for lower states, in our DFT code, 2 runs (110 atoms): 15 to 20 s each on one H200.", "single points in HSE06, then DD-PBE0, with the search for lower states, in our DFT code, 10 runs (111 atoms): 15 to 50 s each on one H100.", "the free atom in r²SCAN, in our DFT code (1 atoms): 185 s on 8 vCPUs (AMD EPYC).", "the free atom in r²SCAN+rVV10, in our DFT code (1 atoms): 380 s on 8 vCPUs (AMD EPYC).", "the free atom in PBEsol, in our DFT code (1 atoms): 100 s on 8 vCPUs (AMD EPYC).", "the free atom in HSE06, in our DFT code (1 atoms): 107 s on 8 vCPUs (AMD EPYC).", "the free atom in DD-PBE0, in our DFT code (1 atoms): 177 s on 8 vCPUs (AMD EPYC 9755).", "the guest's own crystal, relaxed in r²SCAN, in our DFT code (4 atoms): 27 s on 8 vCPUs (AMD EPYC).", "the guest's own crystal, relaxed in r²SCAN+rVV10, in our DFT code (4 atoms): 42 s on 8 vCPUs (AMD EPYC).", "the guest's own crystal, relaxed in PBEsol, in our DFT code (4 atoms): 17 s on 8 vCPUs (AMD EPYC)."]}